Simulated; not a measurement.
{"formula": "Sr2CuAu6Sn", "space_group": "C2/m", "property": "Mössbauer parameters", "of": {"nucleus": "197Au"}, "method": {"name": "r²SCAN", "program": "dft", "known_error": "Those of linear gold(I) were 11 to 38% too small, and those of square-planar gold(III) up to 1.9 mm/s off, most of all where the measured one is near zero."}, "notes": ["Spin–orbit coupling is left out, which can move the gradients at and beside Au and Sn. In our tests it moved some heavy elements' by next to nothing, and Bi's in Bi₂Se₃ by over half.", "The line was fitted to shifts from −1.47 to +2.45 mm/s, so one outside that range may be further off."], "structure": {"cell": {"a": 13.107, "b": 5.589, "c": 9.019, "beta": 133.87}, "sites": [["Sr", "4i", 0.2535, 0, 0.7938], ["Cu", "2a", 0, 0, 0], ["Au", "4i", 0.242, 0, 0.3836], ["Au", "8j", 0.0002, 0.2473, 0.7604], ["Sn", "2d", 0, 0.5, 0.5]], "relaxed_in": "r²SCAN", "starting_structure": "a calculated one from the Alexandria database"}, "values": {"sites": {"Au1": {"isomer_shift_mm_per_s": null, "quadrupole_splitting_mm_per_s": -2.45, "Vzz_1e21_V_per_m2": -23.1, "asymmetry": 0.13, "Vzz_axis": "at 34° to its shortest bond (to Cu)"}, "Au2": {"isomer_shift_mm_per_s": null, "quadrupole_splitting_mm_per_s": -2.41, "Vzz_1e21_V_per_m2": -22.5, "asymmetry": 0.22, "Vzz_axis": "at 33° to its shortest bond (to Cu)"}}}, "ground_state": {"method": "r²SCAN", "program": "dft", "energy_above_hull_meV_per_atom": 89, "magnetic_order": "none"}, "notes_on_the_results": {"notes": ["The parameters are for atoms at rest. Velocities are for the γ ray of 77.3 keV. The splitting has the sign of eQVzz, for the ground level's tabulated quadrupole moment Q of +547 mb (Stone, IAEA, INDC(NDS)-0833, 2021). A site's number counts its element's sites in the structure's order.", "At Au1 the isomer shift comes out as +3.84 mm/s.", "At Au2 the isomer shift comes out as +3.39 mm/s.", "By Löwdin's projections in the DFT code, Au1's d orbitals hold 9.74 electrons, and dxy + dx²−y² − (dxz + dyz)/2 − dz² is +0.05, with z along the axis of Vzz; Au2's d orbitals hold 9.71 electrons, and dxy + dx²−y² − (dxz + dyz)/2 − dz² is +0.05, with z along the axis of Vzz. These counts move charge from anions to cations, so they compare only between sites with like neighbours, and to about 0.03 electron. A positive imbalance makes Vzz more positive, but uneven p orbitals, which aren't counted, often outweigh it.", "The isomer shift is against a source in Pt, from the density at the nucleus by a straight line that is fitted to the measured shifts of 12 sites. It misses those by nearly a fifth of their range, so the shift isn't given as a value."]}, "run_times": {"this_property": ["r²SCAN single point with electric field gradients (10 atoms, 1,944 k-points): 2.3 min on 16 vCPUs (Intel Xeon).", "r²SCAN single point with electric field gradients on a coarser k-mesh as a check (10 atoms, 864 k-points): 49 s on 16 vCPUs (Intel Xeon).", "r²SCAN single point (10 atoms, 360 k-points): 24 s on 16 vCPUs (Intel Xeon).", "Together these used 56 vCPU-minutes."]}}